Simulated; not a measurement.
{"material": "Ca₀.₅Pb₀.₅Hf₀.₅Ti₀.₅O₃/SrSnO₃ on KTaO₃(001)", "family": "junctions of perovskite oxides", "design": {"substrate": "KTaO3", "face": "001", "first": "Ca0.5Pb0.5Hf0.5Ti0.5O3", "second": "SrSnO3"}, "junction": "Ca₀.₅Pb₀.₅Hf₀.₅Ti₀.₅O₃/SrSnO₃ on KTaO₃(001)", "structure": "perovskite", "substrate": "KTaO₃", "face": "(001)", "method": {"program": "dft", "version": "0.2.0 for most permittivities and relaxations of superlattices", "settings": "PAW at 520 eV. Each layer is relaxed in r²SCAN as a strained bulk crystal. Its band edges are those of a dielectric-dependent hybrid, which is PBE0 with its share of exact exchange set once to the inverse of the layer's electronic permittivity in r²SCAN. r²SCAN adds the shifts from a finer k-mesh and from spin–orbit coupling. The potentials at the atoms of an r²SCAN superlattice line up the two layers, whose middles are held while the interfaces relax, and the barriers are the mean of its two interfaces'."}, "check_against_measurements": {"summary": "The barrier for holes was compared with five measured junctions (Schafranek et al., 2011; Treske et al., 2015; Baniecki et al., 2017; Kim et al., 2019; Hoffmann et al., 2026), which are too few for a verdict. Two of the five are photoemission values that their authors think 0.3 and 0.4 eV too small, and two more junctions were left out since laboratories disagree. Its mean error was 0.58 eV in a value, more than the measured values' mean size of 0.34 eV, and 0.43 eV in a change between two junctions, which beats predicting no change (0.73 eV) only through one of the five. Two barriers calculated as 1.1 eV were measured as 0.16 and 0.30 eV, and one calculated as −0.54 eV as 0.15 eV. HSE06, which hadn't been chosen beforehand, did better on the same five, with 0.37 eV in a value and 0.16 eV in a change. The barrier for electrons did worse than predicting no change, with a mean error of 1.2 eV on six junctions, whose values were derived from valence offsets and gaps, or from tunnelling fits that their authors call underestimates (Kim et al., 2017 and 2019; Cho et al., 2021). Alloys and the gaps are unchecked.", "properties": {"barrier for holes": {"bar": "missed, with too few cases, an error in a change of 0.43 eV, against a bar of 0.35 and 0.73 for predicting no change, and an error in a value of 0.58 eV, against a bar of 0.17", "least_change_taken_as_resolved": "0.75 eV"}}, "failed": {"barrier for electrons": "an error in a change of 0.83 eV, against a bar of 0.13 and 0.27 for predicting no change"}}, "warnings": "An alloy is one small ordered cell, the interfaces are undoped, and the atoms don't vibrate. Whether a layer could be grown, or would relax its strain, separate or take another structure, is untested. Each bulk layer keeps a centre of inversion, so a ferroelectric is calculated unpolarised. The superlattice's free planes can polarise. In five junctions with a titanate, barring their moves in the plane changed the r²SCAN line-up by up to 0.05 eV. Relaxed in the DFT code's r²SCAN, eleven alloys' lattice constants lay from 0.1% below to 0.8% above the interpolated ones, so an alloy's strains can be out by that much. Two B cations in equal amounts are in rock-salt order, whose gap may be far from a random alloy's. The layers share an AO plane at one interface and a BO₂ plane at the other, and the barriers are the mean of the two. Those planes leave no charge even where the cations' valences differ, so any electron gas is left out.", "definitions": "The barrier for electrons is the second layer's conduction edge less the first's, and that for holes is the first's valence edge less the second's. Of the four methods, the last is the result, and the only one that the check against measurements speaks of. The substrate only sets the lattice in the plane. Strain is positive under tension, against a lattice that in an alloy is interpolated linearly between calculated ones.", "barriers_from_the_first_layer_into_the_second_eV": {"r²SCAN": {"electrons": -0.531, "holes": 1.131}, "HSE06": {"electrons": -0.879, "holes": 1.553}, "dielectric-dependent hybrid": {"electrons": -0.635, "holes": 1.925}, "that hybrid with spin–orbit coupling": {"electrons": -0.598, "holes": 1.933}}, "calculated_alignment": "staggered (type II)", "layers": [{"material": "Ca₀.₅Pb₀.₅Hf₀.₅Ti₀.₅O₃", "is_an_ordered_model_of_an_alloy": true, "strains_along_the_cell_vectors_in_the_plane_percent": [0.68, 0.68], "principal_strains_in_the_plane_percent": [0.68, 0.68], "strain_along_the_growth_percent": -0.38, "mean_bonds_A": {"Hf–O": 2.082, "Ti–O": 1.976}, "mean_B_O_B_angles_degrees": {"in the plane": 158.1, "across the plane": 155.6}, "electronic_permittivity_r2scan": 5.62, "share_of_exact_exchange": 0.178, "orbitals_of_the_edges_r2scan": {"valence": {"O 2p": 0.739, "Pb 6s": 0.254}, "conduction": {"O 2p": 0.025, "Hf 5d": 0.175, "Ti 3d": 0.764, "Pb 6p": 0.03}}, "gap_eV": {"r²SCAN": 2.229, "HSE06": 3.083, "dielectric-dependent hybrid": 3.235, "that hybrid with spin–orbit coupling": 3.194}, "structure_before_relaxing_A": {"symbols": ["O", "O", "O", "O", "O", "O", "O", "O", "O", "O", "O", "O", "Hf", "Ti", "Ti", "Hf", "Ca", "Pb", "Ca", "Pb"], "cell": [[5.643, 0.0, 0.0], [0.0, 5.643, 0.0], [0.0, 0.0, 7.894928]], "positions": [[1.269675, 1.551825, -0.197365], [4.091175, 1.269675, 0.197365], [1.551825, 4.373325, -0.197365], [4.373325, 4.091175, 0.197365], [0.282162, 0.0, 1.973732], [2.539338, 2.8215, 1.973732], [1.269675, 1.551825, 4.144829], [4.091175, 1.269675, 3.750099], [1.551825, 4.373325, 4.144829], [4.373325, 4.091175, 3.750099], [-0.282162, 0.0, 5.921196], [3.103662, 2.8215, 5.921196], [0.0, 0.0, 0.0], [2.8215, 2.8215, 0.0], [0.0, 0.0, 3.947464], [2.8215, 2.8215, 3.947464], [2.8215, 0.0, 1.973732], [0.0, 2.8215, 1.973732], [2.8215, 0.0, 5.921196], [0.0, 2.8215, 5.921196]]}, "structure_after_relaxing_A": {"symbols": ["O", "O", "O", "O", "O", "O", "O", "O", "O", "O", "O", "O", "Hf", "Ti", "Ti", "Hf", "Ca", "Pb", "Ca", "Pb"], "cell": [[5.643, 0.0, 0.0], [0.0, 5.643, 0.0], [-0.035, -0.053044, 7.896763]], "positions": [[1.275998, 1.536702, 7.63703], [3.985252, 1.235428, 0.339651], [1.622747, 4.354529, 7.557112], [4.332002, 4.053255, 0.259733], [0.449013, -0.0433, 2.03163], [2.463809, 2.992968, 1.916187], [1.219694, 1.477568, 4.215109], [4.064346, 1.164399, 3.592326], [1.543654, 4.425558, 4.304437], [4.388306, 4.112389, 3.681654], [5.158987, -0.009744, 5.865133], [3.14419, 2.596988, 5.980576], [-0.0, 0.0, 0.0], [2.8215, 2.8215, 0.0], [-0.0175, -0.026522, 3.948381], [2.804, 2.794978, 3.948381], [2.846685, -0.197517, 1.957541], [-0.070723, 2.714839, 1.977417], [2.761315, 0.144473, 5.939222], [0.035723, 2.875117, 5.919346]]}}, {"material": "SrSnO₃", "is_an_ordered_model_of_an_alloy": false, "strains_along_the_cell_vectors_in_the_plane_percent": [-1.4, -1.4], "principal_strains_in_the_plane_percent": [-1.4, -1.4], "strain_along_the_growth_percent": 1.14, "mean_bonds_A": {"Sn–O": 2.05}, "mean_B_O_B_angles_degrees": {"in the plane": 156.6, "across the plane": 160.6}, "electronic_permittivity_r2scan": 3.94, "share_of_exact_exchange": 0.254, "orbitals_of_the_edges_r2scan": {"valence": {"O 2p": 0.992, "Sr 4p": 0.005}, "conduction": {"O 2s": 0.244, "O 2p": 0.196, "Sn 5s": 0.459, "Sr 4s": 0.008, "Sr 5s": 0.093}}, "gap_eV": {"r²SCAN": 2.829, "HSE06": 3.758, "dielectric-dependent hybrid": 4.525, "that hybrid with spin–orbit coupling": 4.53}, "structure_before_relaxing_A": {"symbols": ["O", "O", "O", "O", "O", "O", "O", "O", "O", "O", "O", "O", "Sn", "Sn", "Sn", "Sn", "Sr", "Sr", "Sr", "Sr"], "cell": [[5.643, 0.0, 0.0], [0.0, 5.643, 0.0], [0.0, 0.0, 8.162655]], "positions": [[1.269675, 1.551825, -0.204055], [4.091175, 1.269675, 0.204055], [1.551825, 4.373325, -0.204055], [4.373325, 4.091175, 0.204055], [0.282166, 0.0, 2.040664], [2.539334, 2.8215, 2.040664], [1.269675, 1.551825, 4.285382], [4.091175, 1.269675, 3.877272], [1.551825, 4.373325, 4.285382], [4.373325, 4.091175, 3.877272], [-0.282166, 0.0, 6.121991], [3.103666, 2.8215, 6.121991], [0.0, 0.0, 0.0], [2.8215, 2.8215, 0.0], [0.0, 0.0, 4.081327], [2.8215, 2.8215, 4.081327], [2.8215, 0.0, 2.040664], [0.0, 2.8215, 2.040664], [2.8215, 0.0, 6.121991], [0.0, 2.8215, 6.121991]]}, "structure_after_relaxing_A": {"symbols": ["O", "O", "O", "O", "O", "O", "O", "O", "O", "O", "O", "O", "Sn", "Sn", "Sn", "Sn", "Sr", "Sr", "Sr", "Sr"], "cell": [[5.643, 0.0, 0.0], [0.0, 5.643, 0.0], [0.0, 0.0, 8.186192]], "positions": [[1.186741, 1.63343, 7.92044], [4.008241, 1.18807, 0.265752], [1.634759, 4.45493, 7.92044], [4.456259, 4.00957, 0.265752], [0.343443, 0.062796, 2.046548], [2.478057, 2.884296, 2.046548], [1.186741, 1.63343, 4.358848], [4.008241, 1.18807, 3.827344], [1.634759, 4.45493, 4.358848], [4.456259, 4.00957, 3.827344], [5.299557, -0.062796, 6.139644], [3.164943, 2.758704, 6.139644], [0.0, -0.0, 0.0], [2.8215, 2.8215, 0.0], [0.0, 0.0, 4.093096], [2.8215, 2.8215, 4.093096], [2.849988, -0.152127, 2.046548], [-0.028488, 2.669373, 2.046548], [2.793012, 0.152127, 6.139644], [0.028488, 2.973627, 6.139644]]}}], "superlattice": {"thicknesses_A": {"Ca₀.₅Pb₀.₅Hf₀.₅Ti₀.₅O₃": 21.7, "SrSnO₃": 26.6}, "atoms_held": [1, 3, 6, 8, 11, 14, 17, 20, 23, 26, 29, 31, 34, 36, 39, 42, 45, 48, 51, 53, 56, 59, 63, 66, 70, 73, 76, 79, 82, 85, 89, 92, 95, 98, 102, 105, 108, 111, 115, 118], "structure_before_relaxing_A": {"symbols": ["O", "O", "O", "O", "O", "O", "O", "O", "O", "O", "O", "O", "O", "O", "O", "O", "O", "O", "O", "O", "O", "O", "O", "O", "O", "O", "O", "O", "O", "O", "O", "O", "O", "Hf", "Hf", "Hf", "Ti", "Ti", "Ti", "Ti", "Ti", "Hf", "Hf", "Hf", "Ca", "Ca", "Ca", "Pb", "Pb", "Pb", "Ca", "Ca", "Pb", "Pb", "Pb", "O", "O", "O", "O", "O", "O", "O", "O", "O", "O", "O", "O", "O", "O", "O", "O", "O", "O", "O", "O", "O", "O", "O", "O", "O", "O", "O", "O", "O", "O", "O", "O", "O", "O", "O", "O", "O", "O", "O", "Sn", "Sn", "Sn", "Sn", "Sn", "Sn", "Sn", "Sn", "Sn", "Sn", "Sn", "Sn", "Sn", "Sr", "Sr", "Sr", "Sr", "Sr", "Sr", "Sr", "Sr", "Sr", "Sr", "Sr", "Sr", "Sr"], "cell": [[5.643, 0.0, 0.0], [0.0, 5.643, 0.0], [-0.09625, -0.145871, 48.321222]], "positions": [[1.214748, 1.443875, 48.061489], [1.275998, 1.536702, 7.63703], [1.240998, 1.483658, 15.533793], [3.950252, 1.182384, 8.236414], [3.915252, 1.12934, 16.133177], [1.561497, 4.261702, 47.981571], [1.622747, 4.354529, 7.557112], [1.587747, 4.301485, 15.453875], [4.297002, 4.000211, 8.156496], [4.262002, 3.947167, 16.053259], [0.449013, 5.5997, 2.03163], [0.414013, 5.546656, 9.928393], [0.379013, 5.493612, 17.825156], [2.463809, 2.992968, 1.916187], [2.428809, 2.939924, 9.81295], [2.393809, 2.88688, 17.709713], [1.219694, 1.477568, 4.215109], [1.184694, 1.424524, 12.111872], [1.149694, 1.37148, 20.008635], [4.064346, 1.164399, 3.592326], [4.029346, 1.111355, 11.489089], [3.994346, 1.058311, 19.385852], [1.543654, 4.425558, 4.304437], [1.508654, 4.372514, 12.2012], [1.473654, 4.31947, 20.097963], [4.388306, 4.112389, 3.681654], [4.353306, 4.059345, 11.578417], [4.318306, 4.006301, 19.47518], [5.158987, -0.009744, 5.865133], [5.123987, 5.580212, 13.761896], [3.14419, 2.596988, 5.980576], [3.10919, 2.543944, 13.877339], [3.07419, 2.4909, 21.774102], [0.0, -0.0, 0.0], [5.608, 5.589956, 7.896763], [5.573, 5.536912, 15.793526], [2.7865, 2.768456, 7.896763], [2.7515, 2.715412, 15.793526], [5.6255, 5.616478, 3.948381], [5.5905, 5.563434, 11.845144], [5.5555, 5.51039, 19.741907], [2.804, 2.794978, 3.948381], [2.769, 2.741934, 11.845144], [2.734, 2.68889, 19.741907], [2.846685, 5.445483, 1.957541], [2.811685, 5.392439, 9.854304], [2.776685, 5.339395, 17.751067], [5.572277, 2.714839, 1.977417], [5.537277, 2.661795, 9.87418], [5.502277, 2.608751, 17.770943], [2.761315, 0.144473, 5.939222], [2.726315, 0.091429, 13.835985], [0.035723, 2.875117, 5.919346], [0.000723, 2.822073, 13.816109], [-0.034277, 2.769029, 21.712872], [1.090491, 1.487559, 23.496894], [1.090491, 1.487559, 31.683086], [1.090491, 1.487559, 39.869278], [3.911991, 1.042199, 24.028398], [3.911991, 1.042199, 32.21459], [3.911991, 1.042199, 40.400782], [4.008241, 1.18807, 0.265752], [1.538509, 4.309059, 23.496894], [1.538509, 4.309059, 31.683086], [1.538509, 4.309059, 39.869278], [4.360009, 3.863699, 24.028398], [4.360009, 3.863699, 32.21459], [4.360009, 3.863699, 40.400782], [4.456259, 4.00957, 0.265752], [0.247193, 5.559925, 25.809194], [0.247193, -0.083075, 33.995386], [0.247193, -0.083075, 42.181578], [2.381807, 2.738425, 25.809194], [2.381807, 2.738425, 33.995386], [2.381807, 2.738425, 42.181578], [1.090491, 1.487559, 28.121494], [1.090491, 1.487559, 36.307686], [1.090491, 1.487559, 44.493878], [3.911991, 1.042199, 27.58999], [3.911991, 1.042199, 35.776182], [3.911991, 1.042199, 43.962374], [1.538509, 4.309059, 28.121494], [1.538509, 4.309059, 36.307686], [1.538509, 4.309059, 44.493878], [4.360009, 3.863699, 27.58999], [4.360009, 3.863699, 35.776182], [4.360009, 3.863699, 43.962374], [5.203307, 5.434333, 21.716098], [5.203307, 5.434333, 29.90229], [5.203307, 5.434333, 38.088482], [5.203307, 5.434333, 46.274674], [3.068693, 2.612833, 29.90229], [3.068693, 2.612833, 38.088482], [3.068693, 2.612833, 46.274674], [5.54675, 5.497129, 23.762646], [5.54675, 5.497129, 31.948838], [5.54675, 5.497129, 40.13503], [2.72525, 2.675629, 23.762646], [2.72525, 2.675629, 31.948838], [2.72525, 2.675629, 40.13503], [2.8215, 2.8215, 0.0], [5.54675, 5.497129, 27.855742], [5.54675, 5.497129, 36.041934], [5.54675, 5.497129, 44.228126], [2.72525, 2.675629, 27.855742], [2.72525, 2.675629, 36.041934], [2.72525, 2.675629, 44.228126], [2.753738, 5.345002, 25.809194], [2.753738, 5.345002, 33.995386], [2.753738, 5.345002, 42.181578], [5.518262, 2.523502, 25.809194], [5.518262, 2.523502, 33.995386], [5.518262, 2.523502, 42.181578], [2.696762, 0.006256, 21.716098], [2.696762, 0.006256, 29.90229], [2.696762, 0.006256, 38.088482], [2.696762, 0.006256, 46.274674], [5.575238, 2.827756, 29.90229], [-0.067762, 2.827756, 38.088482], [-0.067762, 2.827756, 46.274674]]}, "structure_after_relaxing_A": {"symbols": ["O", "O", "O", "O", "O", "O", "O", "O", "O", "O", "O", "O", "O", "O", "O", "O", "O", "O", "O", "O", "O", "O", "O", "O", "O", "O", "O", "O", "O", "O", "O", "O", "O", "Hf", "Hf", "Hf", "Ti", "Ti", "Ti", "Ti", "Ti", "Hf", "Hf", "Hf", "Ca", "Ca", "Ca", "Pb", "Pb", "Pb", "Ca", "Ca", "Pb", "Pb", "Pb", "O", "O", "O", "O", "O", "O", "O", "O", "O", "O", "O", "O", "O", "O", "O", "O", "O", "O", "O", "O", "O", "O", "O", "O", "O", "O", "O", "O", "O", "O", "O", "O", "O", "O", "O", "O", "O", "O", "O", "Sn", "Sn", "Sn", "Sn", "Sn", "Sn", "Sn", "Sn", "Sn", "Sn", "Sn", "Sn", "Sn", "Sr", "Sr", "Sr", "Sr", "Sr", "Sr", "Sr", "Sr", "Sr", "Sr", "Sr", "Sr", "Sr"], "cell": [[5.643, 0.0, 0.0], [0.0, 5.643, 0.0], [-0.09625, -0.145871, 48.321222]], "positions": [[1.062412, 1.494398, 47.993111], [1.275998, 1.536702, 7.63703], [1.226102, 1.497098, 15.531904], [3.950252, 1.182384, 8.236414], [3.906762, 1.128322, 16.125698], [1.52269, 4.296829, 47.982667], [1.622747, 4.354529, 7.557112], [1.589811, 4.313416, 15.455902], [4.297002, 4.000211, 8.156496], [4.259881, 3.9474, 16.047443], [0.427132, 5.607975, 2.031211], [0.414013, 5.546656, 9.928393], [0.359291, 5.542809, 17.81617], [2.447478, 3.01431, 1.963176], [2.428809, 2.939924, 9.81295], [2.39097, 2.877986, 17.693181], [1.22109, 1.480996, 4.220665], [1.184694, 1.424524, 12.111872], [1.139653, 1.385991, 19.967123], [4.052616, 1.154672, 3.622482], [4.029346, 1.111355, 11.489089], [3.995261, 1.093515, 19.416134], [1.554045, 4.437519, 4.308762], [1.508654, 4.372514, 12.2012], [1.398729, 4.28337, 19.978878], [4.398519, 4.110701, 3.706003], [4.353306, 4.059345, 11.578417], [4.242013, 4.086059, 19.489713], [5.16278, -0.006269, 5.871709], [5.123987, 5.580212, 13.761896], [3.147941, 2.597694, 5.993154], [3.10919, 2.543944, 13.877339], [3.027112, 2.61789, 21.763113], [-0.008169, 0.003444, -0.016234], [5.608, 5.589956, 7.896763], [5.57267, 5.533339, 15.786046], [2.7865, 2.768456, 7.896763], [2.760045, 2.715522, 15.786238], [5.621441, 5.623062, 3.955553], [5.5905, 5.563434, 11.845144], [5.580224, 5.477454, 19.735937], [2.812253, 2.795813, 3.970864], [2.769, 2.741934, 11.845144], [2.732598, 2.67622, 19.712877], [2.821042, 5.445836, 2.028221], [2.811685, 5.392439, 9.854304], [2.77926, 5.336998, 17.741887], [5.594468, 2.731468, 1.980537], [5.537277, 2.661795, 9.87418], [5.519204, 2.575442, 17.786048], [2.765258, 0.145936, 5.947832], [2.726315, 0.091429, 13.835985], [0.039826, 2.879413, 5.924944], [0.000723, 2.822073, 13.816109], [-0.049464, 2.670627, 21.749242], [1.093013, 1.488835, 23.546723], [1.090491, 1.487559, 31.683086], [1.090182, 1.48214, 39.86132], [3.919158, 1.036337, 24.049897], [3.911991, 1.042199, 32.21459], [3.91227, 1.043273, 40.394466], [3.902853, 1.110978, 0.305561], [1.570103, 4.330735, 23.541155], [1.538509, 4.309059, 31.683086], [1.532658, 4.303928, 39.854641], [4.354787, 3.873273, 24.075195], [4.360009, 3.863699, 32.21459], [4.352972, 3.864481, 40.391878], [4.4349, 3.981658, 0.183977], [0.252642, 5.55915, 25.822863], [0.247193, -0.083075, 33.995386], [0.250741, -0.09472, 42.164226], [2.382099, 2.729423, 25.83199], [2.381807, 2.738425, 33.995386], [2.36643, 2.742984, 42.161717], [1.097067, 1.481262, 28.135585], [1.090491, 1.487559, 36.307686], [1.09494, 1.469126, 44.463202], [3.920109, 1.043987, 27.603775], [3.911991, 1.042199, 35.776182], [3.913804, 1.045512, 43.908184], [1.539412, 4.302987, 28.134716], [1.538509, 4.309059, 36.307686], [1.515528, 4.284517, 44.485308], [4.360174, 3.863052, 27.602502], [4.360009, 3.863699, 35.776182], [4.343146, 3.864629, 43.936037], [5.241099, 5.561425, 21.708937], [5.202706, 5.431584, 29.907567], [5.203307, 5.434333, 38.088482], [5.191921, 5.453887, 46.239903], [3.07361, 2.611044, 29.910188], [3.068693, 2.612833, 38.088482], [3.08694, 2.570365, 46.233909], [5.54976, 5.477281, 23.771794], [5.54675, 5.497129, 31.948838], [5.544209, 5.494003, 40.126304], [2.737066, 2.672424, 23.801235], [2.72525, 2.675629, 31.948838], [2.721336, 2.673552, 40.125397], [2.797599, 2.804938, -0.053001], [5.550782, 5.493073, 27.86503], [5.54675, 5.497129, 36.041934], [5.535015, 5.493567, 44.201666], [2.728926, 2.672762, 27.871802], [2.72525, 2.675629, 36.041934], [2.72018, 2.664789, 44.197457], [2.757397, 5.34393, 25.830288], [2.753738, 5.345002, 33.995386], [2.746545, 5.338524, 42.157918], [5.52221, 2.512235, 25.834952], [5.518262, 2.523502, 33.995386], [5.511287, 2.518264, 42.161835], [2.723001, -0.05287, 21.708862], [2.699552, 0.004959, 29.909185], [2.696762, 0.006256, 38.088482], [2.689765, -0.007294, 46.233854], [5.576178, 2.82686, 29.908404], [-0.067762, 2.827756, 38.088482], [-0.066051, 2.837673, 46.210175]]}}, "run_times": ["r²SCAN relaxation of a strained layer in the DFT code, 4 runs (20 atoms): 29 to 68 s each on 16 vCPUs (AMD EPYC, Intel Xeon).", "r²SCAN bands and permittivity of a strained layer in the DFT code, 2 runs (20 atoms): 100 to 117 s each on 16 vCPUs (AMD EPYC, Intel Xeon).", "r²SCAN, HSE06, dielectric-dependent hybrid and spin–orbit levels of a strained layer in the DFT code, 2 runs (20 atoms): 91 to 375 s each on 16 vCPUs (AMD EPYC).", "r²SCAN relaxation of the superlattice (120 atoms): 394 s on 16 vCPUs (AMD EPYC)."]}